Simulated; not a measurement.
{"formula": "BaGa2Br6", "space_group": "R3", "property": "orbital make-up of the electronic states", "method": {"name": "r²SCAN+rVV10, with Löwdin's projections of the states", "program": "our DFT code", "known_error": "In our tests on 61 crystals, our DFT code and VASP agreed within 0.05 eV on a centre and 1 point on a share nine times in ten, but another choice of orbitals often changes a share by 10 to 60% of itself, and typically moves a centre by 0.1 eV, or by 0.3 for an early metal's d and 0.7 for a metal's p."}, "notes": ["Our DFT code projects the states on free atoms' orbitals, made orthogonal by Löwdin's method, and our own script averages over energy, so counts and shares are approximate.", "A shell's centre is the mean energy of the middle 80% of its filled states, over all its element's atoms, and its marks are the means around their 10% and 90% points. Its count includes its share of the bonds, so a formally empty shell has one too.", "Energies are from the valence-band top, and states are counted down to −17 eV. A shell may have gaps between its marks, so its centre is a mean and needn't be a level. Weight in a distant band can pull a mark far out, and the centre too.", "The shares of the highest filled and the lowest empty state are means over any states that are degenerate with them. Those within 0.3 eV can differ, since a flatter band nearby can outweigh that state.", "The rest of the states lies in shells that aren't named, such as most elements' outer s, or in no orbital, as between the atoms. Most metals' empty p shells aren't projected on, so their neighbours' counts and shares take in part of that weight.", "The empty d shell of Ba is projected on for the shares, and not for the counts.", "The d shell of Ba is wide enough to take in part of the neighbours' states, so its weight in the filled states can be too high.", "These states are calculated without spin–orbit coupling, which would split Ba 5p and Br 4p.", "The remaining notes are on the crystal's structure and ground state.", "The gap of a halide in r²SCAN+rVV10 is typically 25 to 35% too narrow, by our tests."], "caution": "The crystal's structure or ground state is in some doubt; see the notes after the results.", "structure": {"cell": {"a": 7.038, "c": 22.167}, "sites": [["Ba", "3a", 0, 0, 0], ["Ga", "3a", 0, 0, 0.2774], ["Ga", "3a", 0, 0, 0.3858], ["Br", "9b", 0.0087, 0.3618, 0.093], ["Br", "9b", 0.0159, 0.6613, 0.9033]], "relaxed_in": "r²SCAN+rVV10", "starting_structure": "a calculated one from the Open Quantum Materials Database"}, "values": {"filled_shells": {"Ba 5p": {"electrons_per_atom": 6.0, "centre_eV": -12.18, "lower_mark_eV": -12.6, "upper_mark_eV": -12.1}, "Ga 4s": {"electrons_per_atom": 1.1, "centre_eV": -6.26, "lower_mark_eV": -13.0, "upper_mark_eV": -1.9}, "Ga 4p": {"electrons_per_atom": 1.7, "centre_eV": null, "lower_mark_eV": null, "upper_mark_eV": -0.9}, "Br 4p": {"electrons_per_atom": 5.4, "centre_eV": -1.96, "lower_mark_eV": -3.7, "upper_mark_eV": -1.0}}, "shares_within_0.3_eV_of_the_valence_band_top_percent": {"Br 4p": 68, "Ga 4p": 18, "Ga 4s": 11, "the rest": 2}, "shares_within_0.3_eV_of_the_conduction_band_bottom_percent": {"Ga 4s": 47, "Br 4p": 38, "Ga 4p": 4, "Ba 5d": 1, "the rest": 10}, "shares_of_the_highest_filled_state_percent": {"Br 4p": 66, "Ga 4p": 19, "Ga 4s": 11, "Ba 5d": 1, "the rest": 2}, "shares_of_the_lowest_empty_state_percent": {"Ga 4s": 45, "Br 4p": 36, "Ga 4p": 8, "the rest": 11}}, "ground_state": {"method": "r²SCAN+rVV10", "program": "our DFT code", "energy_above_hull_meV_per_atom": 36, "magnetic_order": "none"}, "notes_on_the_results": {"notes": ["Part of Ga 4p lies far down, among the s bands, which pull its lower mark down to −14.5 eV, and can pull its centre too, which comes out at −5.08 eV, so neither is given as a value.", "The highest energy at which Ba 5p holds most of the states is −12.08 eV, and the next band begins 5.55 eV above that.", "The remaining notes are on the crystal's structure and ground state.", "The crystal's relaxation moved far from the starting structure."]}, "run_times": {"this_property": ["Our DFT code, r²SCAN+rVV10 single point with density of states, 2 runs (9 atoms, 5×5×5 k-mesh, 10×10×10 k-mesh for the density of states): 27 to 34 s each on 16 vCPUs (AMD EPYC).", "Of these, the runs added for the analysis of the shells (methods run: r²SCAN+rVV10) used 9.1 vCPU-minutes.", "Of these, the runs added for the analysis of the band edges (methods run: r²SCAN+rVV10) used 7.2 vCPU-minutes.", "A calculation may also rest on runs that weren't added for it."]}}